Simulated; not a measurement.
{"formula": "Y8RuCu2", "space_group": "C2/m", "property": "magnetic moments under pressure", "method": {"name": "r²SCAN, from cells of slightly less and more volume with the shape and atoms relaxed, at 0 K", "program": "dft", "known_error": "In our tests of r²SCAN on three strongly magnetic metals, the net moment's fall with pressure was within 12% of the measured one in two of them, but three times too small in YFe₂, and in 29 crystals whose d ln m/d ln V was 1 or more, another meta-GGA found no magnetic order in half, and typically differed by a factor of two in the rest."}, "caution": "The crystal's structure or ground state is in some doubt; see the notes after the results.", "structure": {"cell": {"a": 17.311, "b": 5.145, "c": 6.685, "beta": 107.67}, "sites": [["Y", "4i", 0.0899, 0, 0.4374], ["Y", "4i", 0.1676, 0, 0.9758], ["Y", "4i", 0.3031, 0, 0.6779], ["Y", "4i", 0.4662, 0, 0.2031], ["Ru", "2a", 0, 0, 0], ["Cu", "4i", 0.3162, 0, 0.2809]], "relaxed_in": "r²SCAN", "starting_structure": "a calculated one from the Alexandria database"}, "values": {"log_moment_slope_with_log_volume": 0.54, "hydrostatic_bulk_modulus_GPa": 57.1}, "ground_state": {"method": "r²SCAN", "program": "dft", "energy_above_hull_meV_per_atom": 32, "magnetic_order": "ferromagnetic", "kind_of_order_is_decided_in_this_method": false}, "notes_on_the_results": {"notes": ["With 2% less and more volume (steps of 0.02 in ln V), and the shape and atoms relaxed, in the same magnetic order, the pressure changes by +1.19 and −1.10 GPa, which is a bulk modulus of 57.1 GPa. Each 1% of volume changes a by 0.35%, b by 0.36% and c by 0.26%, and the angles too.", "The integral of the spin density's size, which is 0.09 μB per atom, changes by −1.14% when squeezed and by +1.00% when stretched, so d ln m/d ln V is 0.54. The net moment changes by +0.007 and −0.006 μB per formula unit.", "The remaining notes are on the crystal's structure and ground state.", "The magnetic order is undecided, since a rougher run with opposed spins, which are slight within the atomic spheres, ended near or below parallel spins and wasn't followed up. DFT often gives a metal weak moments that the real one lacks, so this one's may not be real."]}, "run_times": {"this_property": ["r²SCAN relaxation in a fixed cell, 9 runs (11 atoms, 320 k-points, spin-polarised): from 84 s (2 steps) to 2.6 min (4 steps) on 16 vCPUs (Intel Xeon), summing to 17 min."]}}